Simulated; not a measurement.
{"formula": "Ag3Au2Bi2", "space_group": "C2/m", "property": "plasma frequency and Fermi velocity", "method": {"name": "r²SCAN", "program": "The DFT code and BoltzTraP2 26.3.1", "known_error": "In our tests on 28 metals, its plasma frequencies missed the measured ones by 13% in the median and were mostly too high, most of all in the magnets Fe and FeSn, at 1.7 and 2.6 times the measured."}, "notes": ["BoltzTraP2 interpolated the bands from 7743 irreducible k-points. The sums over the Fermi surface are at 300 K, without spin–orbit coupling. The plasma frequency is Drude's, unscreened. All electrons are taken to have one mean free path λ, which isn't calculated. Correlations that make electrons heavier are left out."], "values": {"plasma_frequency_eV": 4.69, "rms_fermi_velocity_1e5_m_per_s": 7.56, "resistivity_times_mean_free_path_1e-16_ohm_m2": 18.2, "lowest_plasma_frequency_eV": 4.28, "highest_plasma_frequency_eV": 4.89, "resistivity_times_mean_free_path_along_best_axis_1e-16_ohm_m2": 16.5, "resistivity_times_mean_free_path_along_worst_axis_1e-16_ohm_m2": 21.5}, "structure": {"cell": {"a": 10.499, "b": 4.279, "c": 7.168, "beta": 110.38}, "sites": [["Ag", "2a", 0, 0, 0], ["Ag", "4i", 0.1156, 0, 0.4322], ["Au", "4i", 0.3354, 0, 0.7987], ["Bi", "4i", 0.3723, 0, 0.2422]], "relaxed_in": "r²SCAN", "starting_structure": "a calculated one from the Alexandria database"}, "ground_state": {"method": "r²SCAN", "program": "dft", "energy_above_hull_meV_per_atom": 107, "magnetic_order": "none"}, "notes_on_the_results": {"notes": ["The plasma frequency is 4.89 eV at 19° from the normal to the bc plane, 4.87 along b and 4.28 at 19° from c, with a root mean square of 4.69. On their own k-mesh, these sums have 0.32 states per eV and atom at the Fermi level.", "The resistivity times λ is 16.5 × 10⁻¹⁶ Ω m² at 20° from the normal to the bc plane, 17.4 along b and 21.5 at 20° from c, with a harmonic mean of 18.2."]}, "run_times": {"this_property": ["r²SCAN single point with band energies, 17 runs (7 atoms, 288 k-points): from 12 s (bands at 144 k-points) to 39 s (bands at 1,106 k-points) on 16 vCPUs, summing to 5.8 min.", "BoltzTraP2, band interpolation and Boltzmann transport, 4 runs (7 atoms, 5 bands): from 14 s (144 irreducible k-points) to 50 s (2,871 irreducible k-points) on 4 vCPUs (AMD EPYC), summing to 95 s.", "BoltzTraP2, band interpolation and Boltzmann transport (7 atoms, 5 bands, 7,743 irreducible k-points): 4.4 min on 32 vCPUs (AMD EPYC).", "Together these used 4.0 vCPU-hours."]}}